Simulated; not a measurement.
{"formula": "Sr4In3Sn", "space_group": "Pmm2", "property": "electric field gradients and quadrupole couplings", "method": {"name": "r²SCAN", "program": "dft", "known_error": "These runs use the DFT code's usual PAW data, as the ground state did."}, "notes": ["The gradients are for atoms at rest. Vzz is the tensor's principal value of largest size. A coupling is the size of eQVzz/h, for the isotope's tabulated quadrupole moment Q (Stone, IAEA, INDC(NDS)-0833, 2021). A site's number counts its element's sites in the structure's order.", "Spin–orbit coupling is left out, which can move the gradients at and beside In and Sn. In our tests it moved some heavy elements' by next to nothing, and Bi's in Bi₂Se₃ by over half.", "The gradients are those of the magnetic state, whose order, uneven filling of the orbitals or slight distortion can give a site a gradient or an asymmetry that the structure's symmetry forbids. Where it makes a site's atoms differ, the largest is given. An NQR line leaves out the hyperfine field of that order, which would split it."], "caution": "Some of these results are doubtful; see the notes after them.", "structure": {"cell": {"a": 4.779, "b": 4.794, "c": 12.519}, "sites": [["Sr", "1a", 0, 0, 0], ["Sr", "1b", 0, 0.5, 0.4939], ["Sr", "1c", 0.5, 0, 0.2745], ["Sr", "1d", 0.5, 0.5, 0.7845], ["In", "1a", 0, 0, 0.7104], ["In", "1b", 0, 0.5, 0.2101], ["In", "1c", 0.5, 0, 0.5662], ["Sn", "1d", 0.5, 0.5, 0.0652]], "relaxed_in": "r²SCAN", "starting_structure": "a calculated one from the Alexandria database"}, "values": {"sites": {"Sr1": {"Vzz_1e21_V_per_m2": 1.04, "asymmetry": 0.9, "isotope": "87Sr", "quadrupole_coupling_size_MHz": 7.71, "highest_NQR_line_MHz": 1.2}, "Sr2": {"Vzz_1e21_V_per_m2": -1.06, "asymmetry": 0.66, "isotope": "87Sr", "quadrupole_coupling_size_MHz": 7.82, "highest_NQR_line_MHz": 1.25}, "Sr3": {"Vzz_1e21_V_per_m2": 2.4, "asymmetry": 0.03, "isotope": "87Sr", "quadrupole_coupling_size_MHz": 17.7, "highest_NQR_line_MHz": 2.95}, "Sr4": {"Vzz_1e21_V_per_m2": -1.32, "asymmetry": 0.61, "isotope": "87Sr", "quadrupole_coupling_size_MHz": 9.7, "highest_NQR_line_MHz": 1.57}, "In1": {"Vzz_1e21_V_per_m2": 13.6, "asymmetry": 0.22, "Vzz_axis": "along b", "isotope": "115In", "quadrupole_coupling_size_MHz": 255, "highest_NQR_line_MHz": 42.3}, "In2": {"Vzz_1e21_V_per_m2": -4.07, "asymmetry": 0.83, "Vzz_axis": "along c", "isotope": "115In", "quadrupole_coupling_size_MHz": 76.0, "highest_NQR_line_MHz": 11.9}, "In3": {"Vzz_1e21_V_per_m2": 13.5, "asymmetry": 0.16, "Vzz_axis": "along b", "isotope": "115In", "quadrupole_coupling_size_MHz": 253, "highest_NQR_line_MHz": 42.1}, "Sn": {"Vzz_1e21_V_per_m2": -11.3, "asymmetry": 0.75}}}, "ground_state": {"method": "r²SCAN", "program": "dft", "energy_above_hull_meV_per_atom": 25, "magnetic_order": "antiferromagnetic"}, "notes_on_the_results": {"notes": ["At Sr1, Sr2, Sr3, Sr4 and Sn, a coarser mesh of k-points may change the gradient by up to a quarter, or by 0.04 × 10²¹ V/m² where it is small.", "Where the asymmetry is near 1, Vzz's sign and axis say little.", "The remaining notes are on the crystal's structure and ground state.", "Only some starts reach its moments, and DFT often gives such a metal moments that the real one lacks, so this one's may not be real."]}, "run_times": {"this_property": ["r²SCAN single point with electric field gradients (16 atoms, 360 k-points, spin-polarised): 2.0 min on 16 vCPUs (Intel Xeon).", "r²SCAN single point with electric field gradients on a coarser k-mesh as a check (16 atoms, 168 k-points, spin-polarised): 48 s on 16 vCPUs (Intel Xeon).", "Together these used 45 vCPU-minutes."]}}